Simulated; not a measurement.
{"formula": "Co2N", "space_group": "Pnnm", "property": "dilute substitutional solute", "of": {"solute": "Ca", "on_the_site_of": "Co"}, "method": {"name": "r²SCAN supercell, relaxed in a fixed cell and corrected for its strain", "program": "dft", "known_error": "In pure non-magnetic metals, plain r²SCAN missed 22 measured heats of solution by 0.13 eV on average and up to 0.5, 32 changes of volume by 0.6 Å³ and up to 3.8, with transition metals' the worst, and 18 bindings with a vacancy by 0.07 eV and up to 0.2, and all three heats at saturation were 0.3 to 0.7 eV too high; no compound was checked; no magnet was checked in this functional."}, "notes": ["One atom of Ca took the place of one of Co in an antiferromagnetic supercell of 96 atoms that repeats every 10.3 Å, and the atoms were relaxed in the fixed cell.", "The remaining notes are on the crystal's structure and ground state.", "r²SCAN can give a metal moments that are too large, or that the real one lacks, and can choose the wrong order.", "r²SCAN puts the magnetic metals Cr, Fe and Co too low in energy beside many of their compounds, so this crystal's energy above the hull may be too high."], "caution": "The crystal's structure or ground state is in some doubt; see the notes after the results.", "structure": {"cell": {"a": 4.297, "b": 4.575, "c": 2.796}, "sites": [["Co", "4g", 0.2603, 0.3274, 0], ["N", "2a", 0, 0, 0]], "relaxed_in": "r²SCAN", "starting_structure": "a measured one from the Crystallography Open Database"}, "values": {"replaces": "Co", "heat_of_solution_from_its_element_eV": -0.46, "chemical_potential_of_the_replaced_atom_for_that_heat_from_its_element_eV": 0.0, "heat_of_solution_at_saturation_eV": 1.67, "change_of_volume_Å3_per_solute_atom": 12.3}, "ground_state": {"method": "r²SCAN", "program": "dft", "energy_above_hull_meV_per_atom": 197, "magnetic_order": "antiferromagnetic"}, "notes_on_the_results": {"notes": ["Its heat of solution on Co is −0.46 eV, counted from fcc Ca (space group Fm-3m), so dissolving it gives off heat. By these energies the host lies above a mixture of other phases, and so can't grow in equilibrium. The conditions that those would set stand in for its growth, with a chemical potential, counted from the element at 0 K, of 0.00 eV for Co. Those conditions are richer in its gas than 1 bar at 1000 K, so that limit isn't kept here. At saturation the heat on Co is 1.67 eV, with chemical potentials, counted from the elements at 0 K, of −2.13 eV for Ca and 0.00 eV for Co, in equilibrium with elemental Co and solid CaCoN (structure by analogy). That heat depends on how stable solid CaCoN really is, for which only a predicted structure was used. The higher the heat at saturation, the less dissolves there. The other elements' sites weren't calculated, and may be cheaper. The host lies 192 meV per atom above its competing phases of other formulas, and is taken as level with them for the chemical potentials, which is a convention: setting them by the host and some of those phases could move a heat by many times that much. Such a host may gain by merely losing an atom of Co, so this heat doesn't show that the Ca is bound in the empty site.", "Relaxing moves the nearest atoms: 3 N by 0.25 Å outwards on average. The Ca ends 0.40 Å off the site, and as nearest neighbours has 3 N at 2.20 to 2.23 Å. By the cell's stress and the host's bulk modulus, each atom of Ca would swell the crystal by 12.3 Å³, or 134% of a mean atom's volume. For the fixed cell's strain, 0.07 eV has been taken off its energy there. For a large misfit, larger cells changed the heats by up to 0.2 eV in our three tests, and may change them by more. The Ca itself has next to no moment. The cell has a net moment of 2.02 μB.", "No site between the atoms was calculated. The cell was relaxed again after the Ca had been pushed 0.3 Å off its place, so that no symmetry could hold it. That gained no more than 0.02 eV. A lower form may still have been missed. Zero-point motion and the entropy of vibrations are left out.", "The remaining notes are on the crystal's structure and ground state.", "In its magnetic order, a distortion shifts atoms by up to 0.01 Å, which is averaged out in the structure that is given."]}, "run_times": {"this_property": ["Choice of a supercell: 3 s on 16 vCPUs (AMD EPYC).", "r²SCAN single point, 3 runs (12 atoms, 1,536 k-points, spin-polarised): 24 to 26 s each on 16 vCPUs (AMD EPYC), summing to 76 s.", "r²SCAN single point (96 atoms, 192 k-points, spin-polarised): 18 min on 32 vCPUs (Intel Xeon).", "r²SCAN relaxation in a fixed cell, 3 runs (96 atoms, 3×3×3 k-mesh, spin-polarised): from 6.7 min (5 steps) to 11 min (8 steps) on 16 vCPUs (AMD EPYC), summing to 26 min.", "Together these used 17 vCPU-hours.", "Its runs, timed or not, include those on the perfect crystal, but not any shared ones behind its elements' energies and its competing phases."]}}